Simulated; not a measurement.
{"formula": "NH4NaPO3F·H2O", "space_group": "Pc", "property": "Raman spectrum", "method": {"name": "harmonic modes at Γ, from force constants by displacements in r²SCAN+rVV10, and Born charges and Raman tensors by perturbation theory in r²SCAN, with Placzek's formula for a powder's areas at 532 nm and 300 K, off resonance", "program": "The DFT code, with our own scripts for the modes, their symmetries and their areas", "known_error": "In our tests on 40 insulators, half of 110 measured Raman lines were met within 1.4%, and nine in ten within 7%; the line of largest area was the one that is measured strongest in 8 of 10 crystals (whose spectra we took from memory), and no efficiency was set against a measured one."}, "notes": ["Strongest means of largest area. Widths aren't calculated, and a narrow line may stand taller.", "Only a few kinds of bond are examined in naming a mode's motion, so it may also stretch others.", "Stability away from Γ wasn't calculated.", "The remaining notes are on the crystal's structure and ground state.", "The gap in r²SCAN+rVV10 is typically 20 to 30% too narrow, by our tests."], "caution": "Some of these results are doubtful; see the notes after them.", "values": {"lines_allowed_by_symmetry": 81, "strongest_line_cm-1": 999, "strongest_line_percent_of_area": 10, "strongest_line_efficiency_1e-9_per_cm_per_sr": 24, "total_efficiency_1e-9_per_cm_per_sr": 230, "lines": [{"frequency_cm-1": 59, "symmetry": "A″", "area_percent_of_strongest": "<1", "kinetic_energy_and_motion": "O 49%, F 23%, P 18%; shifts PO₃F groups"}, {"frequency_cm-1": 76, "symmetry": "A′", "area_percent_of_strongest": "<1", "kinetic_energy_and_motion": "O 38%, F 35%; turns PO₃F groups"}, {"frequency_cm-1": 86, "symmetry": "A″", "area_percent_of_strongest": "<1", "kinetic_energy_and_motion": "O 44%, F 28%"}, {"frequency_cm-1": 90, "symmetry": "A′", "area_percent_of_strongest": 2, "kinetic_energy_and_motion": "O 68%; turns PO₃F groups"}, {"frequency_cm-1": 98, "symmetry": "A″", "area_percent_of_strongest": 3, "kinetic_energy_and_motion": "O 47%, P 24%, F 15%; shifts PO₃F groups"}, {"frequency_cm-1": 104, "symmetry": "A′", "area_percent_of_strongest": 2, "kinetic_energy_and_motion": "O 51%, Na 26%"}, {"frequency_cm-1": 120, "symmetry": "A″", "area_percent_of_strongest": 2, "kinetic_energy_and_motion": "O 50%, Na 25%, F 18%; turns PO₃F groups"}, {"frequency_cm-1": 127, "symmetry": "A′", "area_percent_of_strongest": "<1", "kinetic_energy_and_motion": "O 34%, F 32%, Na 30%; turns PO₃F groups"}, {"frequency_cm-1": 135, "symmetry": "A″", "area_percent_of_strongest": "<1", "kinetic_energy_and_motion": "O 50%, Na 34%"}, {"frequency_cm-1": 148, "symmetry": "A′", "area_percent_of_strongest": 4, "kinetic_energy_and_motion": "O 60%, P 20%; shifts PO₃F groups"}, {"frequency_cm-1": 152, "symmetry": "A″", "area_percent_of_strongest": 4, "kinetic_energy_and_motion": "O 68%; turns PO₃F groups"}, {"frequency_cm-1": 168, "symmetry": "A′", "area_percent_of_strongest": 8, "kinetic_energy_and_motion": "N 48%, Na 18%; shifts NH₄ groups"}, {"frequency_cm-1": 175, "symmetry": "A″", "area_percent_of_strongest": 1, "kinetic_energy_and_motion": "O 66%; shifts H₂O groups"}, {"frequency_cm-1": 180, "symmetry": "A′", "area_percent_of_strongest": 4, "kinetic_energy_and_motion": "O 61%, Na 22%; shifts H₂O groups"}, {"frequency_cm-1": 188, "symmetry": "A″", "area_percent_of_strongest": 11, "kinetic_energy_and_motion": "N 40%, O 19%, F 16%"}, {"frequency_cm-1": 193, "symmetry": "A′", "area_percent_of_strongest": 6, "kinetic_energy_and_motion": "Na 33%, O 31%, N 16%"}, {"frequency_cm-1": 199, "symmetry": "A″", "area_percent_of_strongest": 3, "kinetic_energy_and_motion": "O 49%, N 17%"}, {"frequency_cm-1": 199, "symmetry": "A′", "area_percent_of_strongest": 3, "kinetic_energy_and_motion": "O 44%, N 20%, Na 19%"}, {"frequency_cm-1": 217, "symmetry": "A′", "area_percent_of_strongest": 4, "kinetic_energy_and_motion": "N 49%, O 20%; shifts NH₄ groups"}, {"frequency_cm-1": 221, "symmetry": "A″", "area_percent_of_strongest": 11, "kinetic_energy_and_motion": "N 45%, O 23%; shifts NH₄ groups"}, {"frequency_cm-1": 230, "symmetry": "A′", "area_percent_of_strongest": 8, "kinetic_energy_and_motion": "N 38%, O 34%"}, {"frequency_cm-1": 240, "symmetry": "A″", "area_percent_of_strongest": 6, "kinetic_energy_and_motion": "N 32%, Na 31%, O 24%"}, {"frequency_cm-1": 252, "symmetry": "A″", "area_percent_of_strongest": 5, "kinetic_energy_and_motion": "N 36%, O 29%, Na 19%"}, {"frequency_cm-1": 269, "symmetry": "A′", "area_percent_of_strongest": "<1", "kinetic_energy_and_motion": "Na 43%, O 42%"}, {"frequency_cm-1": 270, "symmetry": "A″", "area_percent_of_strongest": 1, "kinetic_energy_and_motion": "Na 61%, O 20%"}, {"frequency_cm-1": 274, "symmetry": "A′", "area_percent_of_strongest": "<1", "kinetic_energy_and_motion": "O 46%, Na 41%"}, {"frequency_cm-1": 281, "symmetry": "A″", "area_percent_of_strongest": "<1", "kinetic_energy_and_motion": "O 46%, Na 42%"}, {"frequency_cm-1": 379, "symmetry": "A″", "area_percent_of_strongest": 8, "kinetic_energy_and_motion": "O 74%, F 22%; bends PO₃F groups"}, {"frequency_cm-1": 380, "symmetry": "A′", "area_percent_of_strongest": 11, "kinetic_energy_and_motion": "O 73%, F 22%; bends PO₃F groups"}, {"frequency_cm-1": 390, "symmetry": "A″", "area_percent_of_strongest": 16, "kinetic_energy_and_motion": "O 65%, F 23%; bends PO₃F groups"}, {"frequency_cm-1": 391, "symmetry": "A′", "area_percent_of_strongest": 1, "kinetic_energy_and_motion": "O 68%, F 21%; bends PO₃F groups"}, {"frequency_cm-1": 456, "symmetry": "A′", "area_percent_of_strongest": 1, "kinetic_energy_and_motion": "H 97%; turns NH₄ groups"}, {"frequency_cm-1": 460, "symmetry": "A″", "area_percent_of_strongest": "<1", "kinetic_energy_and_motion": "H 77%; turns NH₄ groups"}, {"frequency_cm-1": 473, "symmetry": "A″", "area_percent_of_strongest": "<1", "kinetic_energy_and_motion": "H 94%; turns NH₄ groups"}, {"frequency_cm-1": 480, "symmetry": "A′", "area_percent_of_strongest": 4, "kinetic_energy_and_motion": "H 88%; turns NH₄ groups"}, {"frequency_cm-1": 494, "symmetry": "A′", "area_percent_of_strongest": 1, "kinetic_energy_and_motion": "H 76%, O 16%; turns NH₄ groups"}, {"frequency_cm-1": 508, "symmetry": "A″", "area_percent_of_strongest": 4, "kinetic_energy_and_motion": "H 73%, O 20%; turns H₂O groups"}, {"frequency_cm-1": 512, "symmetry": "A′", "area_percent_of_strongest": 13, "kinetic_energy_and_motion": "H 50%, O 37%"}, {"frequency_cm-1": 528, "symmetry": "A″", "area_percent_of_strongest": 5, "kinetic_energy_and_motion": "H 61%, O 27%; turns NH₄ groups"}, {"frequency_cm-1": 533, "symmetry": "A′", "area_percent_of_strongest": 9, "kinetic_energy_and_motion": "H 40%, O 36%; bends PO₃F groups"}, {"frequency_cm-1": 536, "symmetry": "A″", "area_percent_of_strongest": 5, "kinetic_energy_and_motion": "O 39%, H 39%; bends PO₃F groups"}, {"frequency_cm-1": 540, "symmetry": "A′", "area_percent_of_strongest": 6, "kinetic_energy_and_motion": "O 47%, H 23%, F 15%; bends PO₃F groups"}, {"frequency_cm-1": 542, "symmetry": "A″", "area_percent_of_strongest": 4, "kinetic_energy_and_motion": "O 46%, H 29%, P 16%; bends PO₃F groups"}, {"frequency_cm-1": 552, "symmetry": "A″", "area_percent_of_strongest": 4, "kinetic_energy_and_motion": "O 57%, P 17%, F 16%; bends PO₃F groups"}, {"frequency_cm-1": 553, "symmetry": "A′", "area_percent_of_strongest": 6, "kinetic_energy_and_motion": "O 58%, P 18%, H 17%; bends PO₃F groups"}, {"frequency_cm-1": 680, "symmetry": "A′", "area_percent_of_strongest": 2, "kinetic_energy_and_motion": "H 97%; turns H₂O groups"}, {"frequency_cm-1": 684, "symmetry": "A″", "area_percent_of_strongest": 2, "kinetic_energy_and_motion": "H 95%; turns H₂O groups"}, {"frequency_cm-1": 724, "symmetry": "A′", "area_percent_of_strongest": 15, "kinetic_energy_and_motion": "F 50%, P 36%; stretches P–F"}, {"frequency_cm-1": 731, "symmetry": "A″", "area_percent_of_strongest": 2, "kinetic_energy_and_motion": "F 50%, P 37%; stretches P–F"}, {"frequency_cm-1": 772, "symmetry": "A″", "area_percent_of_strongest": 2, "kinetic_energy_and_motion": "H 89%; turns H₂O groups"}, {"frequency_cm-1": 783, "symmetry": "A′", "area_percent_of_strongest": 7, "kinetic_energy_and_motion": "H 83%; turns H₂O groups"}, {"frequency_cm-1": 999, "symmetry": "A′", "area_percent_of_strongest": 100, "kinetic_energy_and_motion": "O 91%; stretches P–O symmetrically"}, {"frequency_cm-1": 1000, "symmetry": "A″", "area_percent_of_strongest": 29, "kinetic_energy_and_motion": "O 90%; stretches P–O symmetrically"}, {"frequency_cm-1": 1124, "symmetry": "A″", "area_percent_of_strongest": 2, "kinetic_energy_and_motion": "O 55%, P 43%; stretches P–O antisymmetrically"}, {"frequency_cm-1": 1143, "symmetry": "A′", "area_percent_of_strongest": 4, "kinetic_energy_and_motion": "O 55%, P 45%; stretches P–O antisymmetrically"}, {"frequency_cm-1": 1163, "symmetry": "A″", "area_percent_of_strongest": 2, "kinetic_energy_and_motion": "O 55%, P 45%; stretches P–O antisymmetrically"}, {"frequency_cm-1": 1171, "symmetry": "A′", "area_percent_of_strongest": 5, "kinetic_energy_and_motion": "O 54%, P 44%; stretches P–O antisymmetrically"}, {"frequency_cm-1": 1445, "symmetry": "A′", "area_percent_of_strongest": 2, "kinetic_energy_and_motion": "H 88%; bends NH₄ groups"}, {"frequency_cm-1": 1474, "symmetry": "A″", "area_percent_of_strongest": 1, "kinetic_energy_and_motion": "H 87%; bends NH₄ groups"}, {"frequency_cm-1": 1493, "symmetry": "A″", "area_percent_of_strongest": "<1", "kinetic_energy_and_motion": "H 88%; bends NH₄ groups"}, {"frequency_cm-1": 1494, "symmetry": "A′", "area_percent_of_strongest": "<1", "kinetic_energy_and_motion": "H 88%; bends NH₄ groups"}, {"frequency_cm-1": 1517, "symmetry": "A′", "area_percent_of_strongest": "<1", "kinetic_energy_and_motion": "H 88%; bends NH₄ groups"}, {"frequency_cm-1": 1551, "symmetry": "A″", "area_percent_of_strongest": "<1", "kinetic_energy_and_motion": "H 89%; bends NH₄ groups"}, {"frequency_cm-1": 1682, "symmetry": "A″", "area_percent_of_strongest": "<1", "kinetic_energy_and_motion": "H 94%; bends H₂O groups"}, {"frequency_cm-1": 1684, "symmetry": "A′", "area_percent_of_strongest": 2, "kinetic_energy_and_motion": "H 93%; bends H₂O groups"}, {"frequency_cm-1": 1729, "symmetry": "A″", "area_percent_of_strongest": 3, "kinetic_energy_and_motion": "H 100%; bends NH₄ groups"}, {"frequency_cm-1": 1746, "symmetry": "A″", "area_percent_of_strongest": "<1", "kinetic_energy_and_motion": "H 99%; bends NH₄ groups"}, {"frequency_cm-1": 1753, "symmetry": "A′", "area_percent_of_strongest": "<1", "kinetic_energy_and_motion": "H 99%; bends NH₄ groups"}, {"frequency_cm-1": 1781, "symmetry": "A′", "area_percent_of_strongest": "<1", "kinetic_energy_and_motion": "H 100%; bends NH₄ groups"}, {"frequency_cm-1": 3077, "symmetry": "A′", "area_percent_of_strongest": 93, "kinetic_energy_and_motion": "H 91%; stretches N–H antisymmetrically"}, {"frequency_cm-1": 3097, "symmetry": "A″", "area_percent_of_strongest": 26, "kinetic_energy_and_motion": "H 96%; stretches N–H"}, {"frequency_cm-1": 3133, "symmetry": "A′", "area_percent_of_strongest": 56, "kinetic_energy_and_motion": "H 94%; stretches N–H"}, {"frequency_cm-1": 3140, "symmetry": "A″", "area_percent_of_strongest": 84, "kinetic_energy_and_motion": "H 91%; stretches N–H antisymmetrically"}, {"frequency_cm-1": 3177, "symmetry": "A′", "area_percent_of_strongest": 75, "kinetic_energy_and_motion": "H 95%; stretches N–H"}, {"frequency_cm-1": 3203, "symmetry": "A″", "area_percent_of_strongest": 15, "kinetic_energy_and_motion": "H 94%; stretches N–H"}, {"frequency_cm-1": 3281, "symmetry": "A′", "area_percent_of_strongest": 43, "kinetic_energy_and_motion": "H 92%; stretches N–H antisymmetrically"}, {"frequency_cm-1": 3286, "symmetry": "A″", "area_percent_of_strongest": 28, "kinetic_energy_and_motion": "H 92%; stretches N–H antisymmetrically"}, {"frequency_cm-1": 3474, "symmetry": "A′", "area_percent_of_strongest": 86, "kinetic_energy_and_motion": "H 94%; stretches O–H"}, {"frequency_cm-1": 3479, "symmetry": "A″", "area_percent_of_strongest": 20, "kinetic_energy_and_motion": "H 94%; stretches O–H"}, {"frequency_cm-1": 3593, "symmetry": "A′", "area_percent_of_strongest": 71, "kinetic_energy_and_motion": "H 94%; stretches O–H"}, {"frequency_cm-1": 3595, "symmetry": "A″", "area_percent_of_strongest": 10, "kinetic_energy_and_motion": "H 94%; stretches O–H"}], "optical_modes_by_where_symmetry_allows_them": {"Raman and infrared": "40A′ + 41A″"}, "mean_electronic_permittivity": 2.19}, "structure": {"cell": {"a": 4.842, "b": 8.878, "c": 7.623, "beta": 128.04}, "sites": [["Na", "2a", 0, 0.0394, 0], ["P", "2a", 0.3959, 0.2195, 0.5108], ["O", "2a", 0.067, 0.1735, 0.2853], ["O", "2a", 0.3378, 0.2222, 0.9889], ["O", "2a", 0.4387, 0.3883, 0.5517], ["O", "2a", 0.471, 0.128, 0.7024], ["N", "2a", 0.8935, 0.4476, 0.0109], ["H", "2a", -0.0213, 0.3527, 0.1092], ["H", "2a", 0.1039, 0.494, 0.5415], ["H", "2a", 0.3513, 0.1976, 0.8692], ["H", "2a", 0.5797, 0.2092, 0.1217], ["H", "2a", 0.7329, 0.4155, 0.8447], ["H", "2a", 0.7461, 0.4863, 0.5376], ["F", "2a", 0.7088, 0.1771, 0.5]], "relaxed_in": "r²SCAN+rVV10", "starting_structure": "a measured one from the Crystallography Open Database"}, "ground_state": {"method": "r²SCAN+rVV10", "program": "dft", "energy_above_hull_meV_per_atom": 18, "magnetic_order": "none"}, "notes_on_the_results": {"notes": ["The line at 3077 cm⁻¹ is 93% as strong as the strongest, so a small error could make them change places.", "A spectrum might not resolve the strongest and the line at 999.8 cm⁻¹. As one line, they would have an efficiency of 30.9 × 10⁻⁹ per cm and steradian, but only vibrations that symmetry makes equal count as one line here.", "In the vibration at 999 cm⁻¹, with the largest move of an atom taken as 0.1 Å, the first-order changes of length include +0.10 to +0.11 Å for P–O (1.51 to 1.52 Å long), −0.04 Å for P–F (1.61 Å long) and −0.06 to +0.01 Å for Na–O (2.27 to 2.65 Å long, and changing most at 2.32).", "For the three strongest lines, the sites with at least 15% of the kinetic energy are: O3 (33%), O1 (30%) and O4 (28%) in the A′ line at 999 cm⁻¹; H5 (73%) and H6 (16%) in the A′ line at 3077 cm⁻¹; H3 (94%) in the A′ line at 3474 cm⁻¹. An element's sites are numbered in the structure's order.", "Polar modes are given at their transverse frequencies, with only the Raman area that is scattered within about 15 cm⁻¹ of those. Their longitudinal and oblique waves scatter at other frequencies, up to 3613 cm⁻¹, and are left out of the lines, the total and the shares."]}, "run_times": {"this_property": ["r²SCAN+rVV10 finite-difference Γ-point phonons with their ground state (28 atoms, 36 k-points): 3.8 min on 16 vCPUs (AMD EPYC).", "r²SCAN DFPT permittivity and Born charges with their ground state (28 atoms, 36 k-points, further k-points of its own for the field's response): 19 s on 16 vCPUs (AMD EPYC).", "r²SCAN DFPT Raman tensors and χ⁽²⁾ with their ground state (28 atoms, 16 k-points, 45-point k-mesh for the density and further k-points of its own for the field's response): 41 s on 16 vCPUs (AMD EPYC).", "Together these used 77 vCPU-minutes."]}}